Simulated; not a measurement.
{"series": "Knocking Ru, kicked with any ligands of its own, off bare Ru(0001), along the normal, after a modification (added O)", "what_changes": "the coverage, and with it the site", "about": "These values are gathered from the members' own records, and the series may have further members that aren't given here. A pair of members is compared in the methods that have both. The methods disagree on it if two put it in opposite orders, each by more than any stated margin, and it's otherwise too close to tell if one is within that margin. Signs are counted likewise. A percentage is null where the mean size is within the margin. Agreement between methods doesn't show that they're right.", "quantities": [{"quantity": "the least kick that takes it off, in eV", "methods_and_checks": ["Molecular dynamics in r²SCAN in VASP, on few k-points, with each threshold found to within 3%. Where surfaces are compared, each has one site, chosen for its few bonds to the host, and beside a foreign atom if any is. It needn't be the easiest site. A group's atoms all get the same velocity, and the threshold for a recoil of just one of them could be quite different. A sample was searched again in other functionals. Three thresholds in r²SCAN were checked against electron-beam damage. A threshold's largest part is the energy to free an atom, which was checked by 24 elements' cohesive energies, without zero-point or spin–orbit terms. In r²SCAN those are a mean of 0.36 eV (6%) off, and the differences between elements 0.51 eV (25%), of which 94% have the right sign. The three thresholds meet the marks that were set beforehand, but those differences miss theirs, of 20%, so a comparison between elemental solids is rough."], "members": [{"member": "none: Ru from atom 48, with 9 bonds to Ru", "r²SCAN": 8.29, "PBEsol": 9.81, "RPBE": 7.82}, {"member": "1 in the cell, or 1.3 per nm²: Ru from atom 49, with 10 bonds to O and Ru", "note": "It probably has to squeeze past another atom.", "r²SCAN": 9.01}, {"member": "3 in the cell, or 4.0 per nm²: Ru from atom 33, with 10 bonds to O and Ru", "note": "It probably has to squeeze past another atom.", "r²SCAN": 9.36, "PBEsol": 11.1, "RPBE": 8.73}, {"member": "4 in the cell, or 5.3 per nm²: Ru from atom 49, with 11 bonds to O and Ru", "note": "It probably has to squeeze past another atom.", "r²SCAN": 10.9, "PBEsol": 13.6, "RPBE": 9.27}, {"member": "6 in the cell, or 7.9 per nm²: Ru from atom 33, with 11 bonds to O and Ru", "note": "It probably has to squeeze past another atom.", "r²SCAN": 10.9}, {"member": "9 in the cell, or 11.9 per nm²: Ru from atom 32, with 12 bonds to O and Ru", "note": "It probably has to squeeze past another atom. Its own record lists doubts.", "r²SCAN": 9.91, "PBEsol": 11.7, "RPBE": 9.69}, {"member": "12 in the cell, or 15.9 per nm²: Ru from atom 30, with 12 bonds to O and Ru", "note": "It probably has to squeeze past another atom.", "r²SCAN": 9.13}, {"member": "18 in the cell, or 23.8 per nm²: RuO from atom 37, with 9 bonds to O and Ru", "note": "RuO₃ leaves. After a weaker kick it comes back while moving fast sideways, and might then bounce off.", "r²SCAN": 6.7}], "agreement": {"margin": 0.3, "all methods": {"on_each_member's_sign": {"agree": 4, "disagree": 0}, "on_each_pair's_order": {"agree": 5, "disagree": 1}}, "PBEsol against r²SCAN": {"on_each_member's_sign": {"agree": 4, "disagree": 0}, "on_each_pair's_order": {"agree": 6, "disagree": 0}, "mean_difference": 1.94, "mean_absolute_difference_as_percent_of_the_mean_size": 20.2, "mean_absolute_difference_in_changes_between_members_as_percent_of_their_mean_size": 42.8}, "RPBE against r²SCAN": {"on_each_member's_sign": {"agree": 4, "disagree": 0}, "on_each_pair's_order": {"agree": 5, "disagree": 1}, "mean_difference": -0.737, "mean_absolute_difference_as_percent_of_the_mean_size": 7.7, "mean_absolute_difference_in_changes_between_members_as_percent_of_their_mean_size": 52.4}}}, {"quantity": "the frozen removal energy, in eV", "methods_and_checks": ["In VASP, on few k-points. The energy to take the kicked atoms far away with every atom frozen, theirs and the slab's, as single points on the r²SCAN structure. The slab and the free atoms are each neutral, and each the lowest that a few starting spins led to. The other methods start from r²SCAN's electronic states, and only rVV10 has long-range dispersion. Nothing relaxes, so it's more than a desorption energy. It can't be measured."], "members": [{"member": "none: Ru from atom 48, with 9 bonds to Ru", "r²SCAN": 8.07, "r²SCAN+rVV10": 8.48, "PBEsol": 9.72, "RPBE": 7.48}, {"member": "1 in the cell, or 1.3 per nm²: Ru from atom 49, with 10 bonds to O and Ru", "r²SCAN": 8.38, "r²SCAN+rVV10": 8.81, "PBEsol": 10.05, "RPBE": 7.64}, {"member": "3 in the cell, or 4.0 per nm²: Ru from atom 33, with 10 bonds to O and Ru", "r²SCAN": 8.68, "r²SCAN+rVV10": 9.11, "PBEsol": 10.36, "RPBE": 7.89}, {"member": "4 in the cell, or 5.3 per nm²: Ru from atom 49, with 11 bonds to O and Ru", "r²SCAN": 8.72, "r²SCAN+rVV10": 9.16, "PBEsol": 10.41, "RPBE": 7.84}, {"member": "6 in the cell, or 7.9 per nm²: Ru from atom 33, with 11 bonds to O and Ru", "r²SCAN": 8.91, "r²SCAN+rVV10": 9.35, "PBEsol": 10.6, "RPBE": 8.0}, {"member": "9 in the cell, or 11.9 per nm²: Ru from atom 32, with 12 bonds to O and Ru", "note": "Its own record lists doubts.", "r²SCAN": 9.67, "r²SCAN+rVV10": 10.12, "PBEsol": 11.28, "RPBE": 8.54}, {"member": "12 in the cell, or 15.9 per nm²: Ru from atom 30, with 12 bonds to O and Ru", "r²SCAN": 8.89, "r²SCAN+rVV10": 9.33, "PBEsol": 10.43, "RPBE": 7.72}, {"member": "18 in the cell, or 23.8 per nm²: RuO from atom 37, with 9 bonds to O and Ru", "r²SCAN": 8.99, "r²SCAN+rVV10": 9.35, "PBEsol": 9.81, "RPBE": 7.59}], "agreement": {"margin": 0.1, "all methods": {"on_each_member's_sign": {"agree": 8, "disagree": 0}, "on_each_pair's_order": {"agree": 17, "disagree": 5, "too_close_to_tell": 6}}, "r²SCAN+rVV10 against r²SCAN": {"on_each_member's_sign": {"agree": 8, "disagree": 0}, "on_each_pair's_order": {"agree": 24, "disagree": 0, "too_close_to_tell": 4}, "mean_difference": 0.425, "mean_absolute_difference_as_percent_of_the_mean_size": 4.8, "mean_absolute_difference_in_changes_between_members_as_percent_of_their_mean_size": 5.4}, "PBEsol against r²SCAN": {"on_each_member's_sign": {"agree": 8, "disagree": 0}, "on_each_pair's_order": {"agree": 18, "disagree": 3, "too_close_to_tell": 7}, "mean_difference": 1.54, "mean_absolute_difference_as_percent_of_the_mean_size": 17.6, "mean_absolute_difference_in_changes_between_members_as_percent_of_their_mean_size": 46.8}, "RPBE against r²SCAN": {"on_each_member's_sign": {"agree": 8, "disagree": 0}, "on_each_pair's_order": {"agree": 18, "disagree": 4, "too_close_to_tell": 6}, "mean_difference": -0.951, "mean_absolute_difference_as_percent_of_the_mean_size": 10.8, "mean_absolute_difference_in_changes_between_members_as_percent_of_their_mean_size": 58.7}}}]}